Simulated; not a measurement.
{"formula": "WPd2", "space_group": "Immm", "property": "optical response and colour of a metal", "method": {"name": "r²SCAN", "program": "dft", "known_error": "In our tests on 21 metals, its reflectance near 633 nm missed the measured one by 4 percentage points in the median, but by 19 to 28 in copper, TiN and AuAl₂, and in an earlier test by 38 in VN."}, "notes": ["The spectrum is that of independent particles, without local fields or spin–orbit coupling. The free electrons' damping isn't calculated, but taken as 0.1 eV. The transitions between bands are smeared by 0.1 eV, and their lifetimes, which would smooth peaks and dips, are left out.", "A reflectance is a flat surface's at normal incidence, and the colour is that of its mirror reflection in daylight. They and ε are means over polarisations. The film is free-standing and has that mean ε, and the sunlight is AM1.5G. The sphere is far smaller than the wavelength, and a value for a range is a mean over photon energy. The dip is the lowest clear local minimum from 390 to 750 nm, and its place is only rough.", "The lowest plasmon is taken as the first energy at which ε₁ rises through zero with an ε₂ under 2, or under 5 if that zero is sharp. The strongest peak of energy loss can lie far higher. Over 8 eV ε₁ often grazes zero, so the plasmon can be many eV wide, and another zero could have counted. Its energy hasn't been tested against measurement."], "values": {"unscreened_plasma_energy_of_free_electrons_eV": 5.56, "least_unscreened_plasma_energy_over_polarisations_eV": 3.92, "polarisation_of_plasmon_and_onset": "along a", "lowest_plasmon_eV": 23.01, "interband_onset_eV": null, "reflectance_percent": {"450 nm": 56, "550 nm": 56, "633 nm": 58, "650 nm": 58}, "permittivity_at_633_nm": {"ε1": 4.3, "ε2": 28}, "dip_in_reflectance": {"wavelength_nm": 520, "reflectance_percent": 54}, "interband_ε2": {"0.5 eV": 33, "0.75 eV": 26, "1 eV": 32, "1.25 eV": 42, "1.5 eV": 36, "2 eV": 28, "3 eV": 27, "5 eV": 9.0}, "colour_CIELAB": {"L*": 80, "a*": 2, "b*": 1, "C*": 2}, "sunlight_absorbed_by_an_opaque_piece_percent": 39, "daylight_through_a_10_nm_film_percent": 16, "width_of_hyperbolic_range_eV": 0.03, "absorption_of_a_small_sphere_in_water_um2_per_um3": {"400 to 700 nm": 9.3, "700 to 1350 nm": 3.4}, "mean_interband_ε2_from_800_to_2500_nm": 34}, "structure": {"cell": {"a": 2.754, "b": 3.937, "c": 8.206}, "sites": [["W", "2a", 0, 0, 0], ["Pd", "4i", 0, 0, 0.3349]], "relaxed_in": "r²SCAN", "starting_structure": "a calculated one, made by putting other elements into a structure from the Materials Project or the Crystallography Open Database and relaxing it with the learned potential PET-OMat"}, "ground_state": {"method": "r²SCAN", "program": "dft", "energy_above_hull_meV_per_atom": 43, "magnetic_order": "none"}, "notes_on_the_results": {"notes": ["The DFT code found the electrons' ground state again for the spectrum, with its own PAW datasets, at the structure that an earlier build had relaxed. Since the spectrum nears the absorption edge of a shell in those datasets' cores, the DFT code then generated new datasets on the fly, with more valence electrons, and repeated the SCF. The spectrum is from those. The spectrum's ε₁ includes, at each photon energy, the part from the empty bands above those that are summed, and from the atoms' cores where their datasets allow that.", "The free electrons' plasma energy is 5.56 eV (7.1 along a, 5.1 along b and 3.9 along c). The plasmon is given for light polarised along a, where the crystal conducts best. That polarisation's ε₁ first rises through zero at 2.33 eV, but with an ε₂ of 21 that is too damped to count as a plasmon. The lowest zero that is sharp, or has little loss, is the plasmon at 23.01 eV.", "Up to 8 eV, the mean ε₂ of the transitions between bands has local peaks of 41 at 1.3 eV and 30 at 3.2 eV. For light polarised along a, the ε₂ of the transitions between bands is already over 1 at 0.3 eV, the lowest energy that is looked at, so no onset is given. A clear window, in which it stays under 1 just above the plasmon, is looked for only where the plasmon lies under 5 eV.", "At 633 nm, by axis, ε is −6.3 + 26i along a, 5.3 + 22i along b and 14 + 38i along c. Depending on the polarisation, it reflects 62% along a, 52% along b and 60% along c, a contrast of 11 points by the unrounded values.", "The absorption of a small sphere of it in water has no strong, clear peak between 0.5 and 5 eV, but rises to 51 μm² per μm³ by 5 eV. The sphere's plasmon needs ε₁ near −3.5 and a small ε₂.", "From 0.62 eV to 2.33 eV, ε₁ is negative for one polarisation and positive for another, and that is the widest of several such stretches. But to count as hyperbolic it has to be larger in size than ε₂ in both, and no such range is 0.05 eV wide. Within that stretch it comes nearest at 0.76 eV, where ε is −46 + 41i along a, −13 + 41i along b and 18 + 16i along c."]}, "run_times": {"this_property": ["r²SCAN single point with independent-particle optics (3 atoms, 1,296 k-points, 31 empty bands, k·p interpolation between the k-points): 1.9 min on 16 vCPUs (Intel Xeon)."]}}